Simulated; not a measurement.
{"formula": "ZrSi2O6", "space_group": "C2/c", "property": "point defect", "of": {"defect": "interstitial Zr"}, "method": {"name": "HSE06 supercell at one k-point, with the atoms held where r²SCAN left them after a search in PBEsol, and corrected for its size", "program": "VASP 6.6.1, with our DFT code for the band gap and the permittivities, and pydefect 0.10.1 for the correction"}, "notes": ["Charges from +4 to −2 were calculated, in a supercell of 72 atoms whose images lie 9.9 Å apart. There, at one mean-value k-point, away from Γ, VASP relaxed 21 defect structures with PBEsol, and then, with r²SCAN, the best at each charge that the defect held. A relaxation stops, often at its first step in the second functional, once it is predicted to gain under 4 meV more in the first or 8 meV in the second, and that gain is counted. One that runs out of steps may have up to 50 meV left. The size correction (after Kumagai and Oba) uses a static permittivity of 6.6 to 8.1 by axis.", "Where Zr has a partly filled d or f shell, its levels are less sure, since its structures and spins come from semilocal functionals, and a hybrid too can misplace such a shell.", "Each charge's spin was chosen at a k-point that splits degenerate levels, and in PBEsol unless another came close there, so a higher one may be the true one. Only its likeliest places were calculated, so a lower one may have been missed. Only the nearest neighbours are listed, so longer bonds may be left out.", "The remaining notes are on the crystal's structure and ground state.", "The gap in r²SCAN is typically 20 to 30% too narrow, by our tests."], "caution": "Some of these results are doubtful; see the notes after them.", "structure": {"cell": {"a": 9.901, "b": 9.202, "c": 5.373, "beta": 109.2}, "sites": [["Zr", "4e", 0, 0.1175, 0.25], ["Si", "8f", 0.2011, 0.4208, 0.2432], ["O", "8f", 0.1228, 0.0643, 0.6418], ["O", "8f", 0.1447, 0.2553, 0.2124], ["O", "8f", 0.1442, 0.4998, 0.9595]], "relaxed_in": "r²SCAN", "starting_structure": "a calculated one from the Alexandria database"}, "values": {"host_band_gap_eV": 6.79, "stable_charges": [4, 3, 2, 1, 0, -1, -2], "transition_levels": [{"charges": "+4/+3", "above_valence_band_eV": 2.74, "below_conduction_band_eV": 4.04}, {"charges": "+3/+2", "above_valence_band_eV": 3.9, "below_conduction_band_eV": 2.88}, {"charges": "+2/+1", "above_valence_band_eV": 4.81, "below_conduction_band_eV": 1.98}, {"charges": "+1/0", "above_valence_band_eV": 5.6, "below_conduction_band_eV": 1.18}, {"charges": "0/-1", "above_valence_band_eV": 5.95, "below_conduction_band_eV": 0.84}, {"charges": "-1/-2", "above_valence_band_eV": 6.38, "below_conduction_band_eV": 0.41}]}, "ground_state": {"method": "r²SCAN", "program": "our DFT code", "energy_above_hull_meV_per_atom": 58, "magnetic_order": "none"}, "notes_on_the_results": {"notes": ["VASP then ran HSE06 on seven of the defect's structures and on the perfect cell, with the atoms held. Those are the states that were stable in r²SCAN or might become so, with any other spin that lay lowest in PBEsol but that neither of the two could hold, and the hybrid hasn't tested any other charge. The valence-band top is the perfect cell's highest level, moved by r²SCAN's step from its k-point to the true top, and the gap of 6.8 eV is HSE06's by our DFT code.", "As the Fermi level rises through the gap, the defect's charge goes from +4 to +3, then +2, then +1, then 0, then −1, then −2. (+4/+3) lies 2.74 eV above the valence-band top and 4.04 eV below the conduction-band bottom. (+3/+2) lies 3.90 eV above the valence-band top and 2.88 eV below the conduction-band bottom. (+2/+1) lies 4.81 eV above the valence-band top and 1.98 eV below the conduction-band bottom. (+1/0) lies 5.60 eV above the valence-band top and 1.18 eV below the conduction-band bottom. (0/−1) lies 5.95 eV above the valence-band top and 0.84 eV below the conduction-band bottom. (−1/−2) lies 6.38 eV above the valence-band top and 0.41 eV below the conduction-band bottom.", "Counting from the valence-band top, the study from r²SCAN's energies, in the same gap, has (+4/+3) at 2.77 eV; (+3/+2) at 3.86 eV; (+2/+1) at 4.74 eV; (+1/0) at 5.48 eV; (0/−1) at 5.93 eV; (−1/−2) at 6.32 eV.", "At a charge of +4, it has 8 O at 2.19 to 2.49 Å. At a charge of +3, with one unpaired electron and 86% of the atoms' spin on one Zr, it has 7 O at 2.20 to 2.50 Å. At a charge of +2, with two unpaired electrons and 72% of the atoms' spin on one Zr, it has 7 O at 2.19 to 2.66 Å. At a charge of +1, with three unpaired electrons and 59% of the atoms' spin on one Zr, it has 6 O at 2.30 to 2.55 Å. At a charge of 0, with two unpaired electrons and 50% of the atoms' spin on one Zr, it has 6 O at 2.31 to 2.63 Å.", "In the study in r²SCAN, the last electron at a charge of −1 and −2 is bound hardly more deeply, if at all, than one that traps itself in the perfect crystal, which gains 0.96 eV with its self-interaction avoided. So it may belong or pass to the host, and those charges may not be stable. HSE06 often makes so wide a gap too narrow, by a few tenths of an eV or, in the widest, by over 2 eV, so levels may lie further from one edge or both than is given, and one just inside the true gap may be missed."], "on_the_method": {"known_error": "This sort of defect wasn't checked systematically, but donors' levels deeper than 0.1 eV were 0.3 eV from measured ones on average, and anion vacancies' 0.5 eV."}}, "run_times": {"this_property": ["Our DFT code, r²SCAN single point (18 atoms, 45 k-points): 8 s on 4 vCPUs (Intel Xeon 6975P-C).", "Our DFT code, HSE06 single point with band energies (18 atoms, 24 k-points, bands at 3 k-points): 52 s on 16 vCPUs (Intel Xeon).", "Our DFT code, r²SCAN single point with band energies (18 atoms, 90 k-points, bands at 4 k-points): 53 s on 4 vCPUs (AMD EPYC 7R43).", "Our DFT code, r²SCAN DFPT Γ-point phonons, permittivity and Born charges with their ground state (18 atoms, 45 k-points, further k-points of its own for the field's response): 26 s on 16 vCPUs (AMD EPYC).", "pydefect, finite-size charge corrections, 31 runs: 2 to 4 s each on 4 vCPUs, summing to 75 s.", "Its runs, timed or not, include those on the perfect crystal, and the semilocal search for the defect's structures."]}}